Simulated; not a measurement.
{"formula": "Ca2FePt3Ge4", "space_group": "P-4m2", "property": "altermagnetism and spin splitting", "method": {"name": "r²SCAN", "program": "dft", "known_error": "Its classing of a given order agreed with a second analysis for all 137 antiferromagnets in our tests, so it is as sure as the calculated order and structure."}, "notes": ["In the calculated order, spins are opposed in all of the Fe–Fe pairs at 4.21 Å and in none at 5.96 Å. The real crystal's pattern can be another.", "The values leave out spin–orbit coupling.", "The remaining notes are on the crystal's structure and ground state.", "r²SCAN puts the magnetic metals Cr, Fe and Co too low in energy beside many of their compounds, so one that has been made can seem unstable, most of all where that element is among its competing phases.", "r²SCAN can give a metal moments that are too large, or that the real one lacks, and can choose the wrong order."], "structure": {"cell": {"a": 4.214, "c": 10.408}, "sites": [["Ca", "2g", 0, 0.5, 0.2478], ["Fe", "1a", 0, 0, 0], ["Pt", "1b", 0.5, 0.5, 0], ["Pt", "2g", 0, 0.5, 0.63], ["Ge", "1c", 0.5, 0.5, 0.5], ["Ge", "1d", 0, 0, 0.5], ["Ge", "2g", 0, 0.5, 0.8702]], "relaxed_in": "r²SCAN", "starting_structure": "a calculated one from the Alexandria database"}, "values": {"is_altermagnet": false, "largest_spin_moment_within_a_sphere_μB": 2.85}, "ground_state": {"method": "r²SCAN", "program": "dft", "energy_above_hull_meV_per_atom": 38, "magnetic_order": "antiferromagnetic"}, "notes_on_the_results": {"notes": ["It isn't an altermagnet, since a translation takes one spin's atoms to the other's, which makes the two spins' bands the same at every k-point. None of the orders that were searched is one."]}}